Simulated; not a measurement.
{"formula": "Ba2PdCu2", "space_group": "C2/m", "property": "electric field gradients and quadrupole couplings", "method": {"name": "r²SCAN", "program": "our DFT code", "known_error": "In our tests on 74 crystals, 83 quadrupole couplings of various elements lay typically 10% from the measured ones, and within 25% four times in five, though small ones can be far off."}, "notes": ["The gradients are for atoms at rest. Vzz is the tensor's principal value of largest size. A coupling is the size of eQVzz/h, for the isotope's tabulated quadrupole moment Q (Stone, IAEA, INDC(NDS)-0833, 2021). A site's number counts its element's sites in the structure's order.", "The gradient at Pd is what is left of large parts that cancel. In our repeats of gradients over 0.3 × 10²¹ V/m² that passed our other checks, our DFT code's and VASP's sizes differed by over a quarter at 3 of 36 sites of Pd and 12 of 55 of Pt."], "caution": "Some of these results are doubtful; see the notes after them.", "structure": {"cell": {"a": 11.71, "b": 4.496, "c": 11.686, "beta": 115.6}, "sites": [["Ba", "4i", 0.097, 0, 0.3902], ["Ba", "4i", 0.2973, 0, 0.8641], ["Pd", "4i", 0.4358, 0, 0.1838], ["Cu", "4i", 0.0335, 0, 0.9147], ["Cu", "4i", 0.4056, 0, 0.3912]], "relaxed_in": "r²SCAN", "starting_structure": "a calculated one from the Alexandria database"}, "values": {"sites": {"Ba1": {"Vzz_1e21_V_per_m2": 4.05, "asymmetry": 0.05, "isotope": "137Ba", "quadrupole_coupling_size_MHz": 23.1, "highest_NQR_line_MHz": 11.6}, "Ba2": {"Vzz_1e21_V_per_m2": -8.57, "asymmetry": 0.4, "isotope": "137Ba", "quadrupole_coupling_size_MHz": 48.9, "highest_NQR_line_MHz": 25.1}, "Pd": {"Vzz_1e21_V_per_m2": 7.8, "asymmetry": 0.2, "isotope": "105Pd", "quadrupole_coupling_size_MHz": 124, "highest_NQR_line_MHz": 37.0}, "Cu1": {"Vzz_1e21_V_per_m2": 6.29, "asymmetry": 0.19, "Vzz_axis": "at 89° to its shortest bond (to Cu)", "isotope": "63Cu", "quadrupole_coupling_size_MHz": 33.5, "highest_NQR_line_MHz": 16.8}, "Cu2": {"Vzz_1e21_V_per_m2": -4.78, "asymmetry": 0.88, "Vzz_axis": "at 32° to its shortest bond (to Cu)", "isotope": "63Cu", "quadrupole_coupling_size_MHz": 25.5, "highest_NQR_line_MHz": 14.3}}}, "ground_state": {"method": "r²SCAN", "program": "our DFT code", "energy_above_hull_meV_per_atom": 64, "magnetic_order": "none"}, "notes_on_the_results": {"notes": ["By Löwdin's projections, Cu1's d orbitals hold 9.79 electrons, and dxy + dx²−y² − (dxz + dyz)/2 − dz² is −0.01, with z along the axis of Vzz; Cu2's d orbitals hold 9.79 electrons, and dxy + dx²−y² − (dxz + dyz)/2 − dz² is +0.01, with z along the axis of Vzz. These counts move charge from anions to cations, so they compare only between sites with like neighbours, and to about 0.03 electron. A positive imbalance makes Vzz more positive, but uneven p orbitals, which aren't counted, often outweigh it.", "At Ba1, Ba2 and Pd, a coarser mesh of k-points may change the gradient by up to a quarter, or by 0.04 × 10²¹ V/m² where it is small.", "Where the asymmetry is near 1, Vzz's sign and axis say little."]}, "run_times": {"this_property": ["Our DFT code, r²SCAN single point with electric field gradients, 2 runs (10 atoms): 30 s (675 k-points) and 67 s (1,512 k-points) on 16 vCPUs (AMD EPYC).", "Our DFT code, r²SCAN single point (10 atoms, 400 k-points): 29 s on 16 vCPUs (AMD EPYC).", "Together these used 34 vCPU-minutes."]}}